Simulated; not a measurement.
{"formula": "TbPaSe4", "space_group": "C2/m", "property": "effective masses", "method": {"name": "r²SCAN+rVV10 without spin–orbit coupling or phonons, as the bare bands' conductivity masses, averaged over each edge's carriers at 300 K", "program": "Our DFT code and BoltzTraP2 26.3.1"}, "notes": ["The layers lie in the bc plane.", "A carrier's mass is the harmonic mean over directions.", "The distance to the next band is the least at one k-point, among the states within 0.1 eV of the edge.", "Real 4f levels, which are left out, can lie within the gap, and then take the place of a band edge.", "Values are capped at 50 mₑ. A heavier mass is only rough, and the interpolation's noise can make it far too light.", "In reality an actinide's 5f bands are much changed by spin–orbit coupling and by correlation, which are left out, so the figures for any edge that is made of them are only a rough guide.", "Coordinates of k are in the reciprocal axes of the conventional cell.", "The remaining notes are on the crystal's structure and ground state.", "Few compounds of Pa have been made, so a missing competing phase is likelier than usual.", "Tb is calculated as trivalent, with its 4f electrons held in the core, so their moment and levels are left out. Its PAW file is pslibrary's, regenerated with an added f projector that was set by agreement with VASP.", "The gap in r²SCAN+rVV10 is typically 20 to 30% too narrow, by our tests.", "With spin–orbit coupling a gap in r²SCAN+rVV10 is usually too narrow, so it needn't be nearer the real one than the gap without.", "The ground state's values with spin–orbit coupling are our DFT code's without it, plus the changes that VASP finds in r²SCAN, since our DFT code can't add it with our PAW files that hold 4f electrons in the core."], "caution": "Some of these results are doubtful; see the notes after them.", "structure": {"cell": {"a": 14.24, "b": 4.163, "c": 7.081, "beta": 120.29}, "sites": [["Tb", "2a", 0, 0, 0], ["Pa", "2d", 0, 0.5, 0.5], ["Se", "4i", 0.1242, 0, 0.7811], ["Se", "4i", 0.3778, 0, 0.6981]], "relaxed_in": "r²SCAN+rVV10", "starting_structure": "a calculated one from the Alexandria database"}, "values": {"electron_mass_mₑ": 5.9, "electron_masses_by_direction_mₑ": {"along b": 2.8, "at 2° from c": 6.8, "at 2° from the normal to the bc plane": "over 50"}, "electron_mass_within_layers_mₑ": 4.0, "electron_density_of_states_mass_mₑ": 10, "effective_density_of_conduction_states_at_300_K_per_cm3": 8e+20, "conduction_bottom_at": "zone-boundary point k = (1, 0, −0.5)", "distance_to_the_next_conduction_band_eV": 0.0, "hole_mass_mₑ": 0.64, "hole_masses_by_direction_mₑ": {"at 4° from the normal to the ab plane": 0.4, "along b": 0.62, "at 4° from a": 1.9}, "hole_mass_within_layers_mₑ": 0.57, "hole_density_of_states_mass_mₑ": 0.75, "effective_density_of_valence_states_at_300_K_per_cm3": 1.6e+19, "valence_top_at": "zone-boundary point k = (1, 0, −0.5)", "distance_to_the_next_valence_band_eV": 0.7}, "ground_state": {"method": "r²SCAN+rVV10", "program": "our DFT code", "energy_above_hull_meV_per_atom": 30, "magnetic_order_without_4f_moments": "none"}, "notes_on_the_results": {"notes": ["Electrons, whose edge lies at the zone-boundary point k = (1, 0, −0.5): 2.81 mₑ along b, 6.83 at 2° from c and 100 at 2° from the normal to the bc plane, with a harmonic mean of 5.86. Within the layers the mass runs from 2.81 mₑ along b to 6.84 along c, with a harmonic mean of 3.98. Their density-of-states mass, with all bands and valleys, is 10.0 mₑ. At the edge's own wavevector, the next band lies 0.18 eV higher. Among the states within 0.1 eV of the edge, that vertical distance falls to zero.", "HSE06 puts the conduction bottom at zone-boundary point k = (0.5, 0.5, 0), so the electrons' masses may differ from these.", "The remaining notes are on the crystal's structure and ground state.", "The ground state's band edges weren't searched for again with spin–orbit coupling, so its gap with that may be too wide."], "on_the_method": {"known_error": "We have no test on bands as narrow as its electrons', whose masses depend strongly on the functional, and whose real carriers often hop as small polarons."}}, "run_times": {"this_property": ["Our DFT code, r²SCAN+rVV10 single point with band energies, 2 runs (6 atoms, 48 k-points): 10 s (bands at 1 k-point) and 19 s (bands at 85 k-points) on 4 vCPUs (Intel Xeon).", "Our DFT code, r²SCAN+rVV10 single point with band energies, 4 runs (6 atoms, 48 k-points): from 5 s (bands at 263 k-points) to 22 s (bands at 320 k-points) on 16 vCPUs, summing to 57 s.", "BoltzTraP2, band interpolation and Boltzmann transport (6 atoms, 7 bands, 595 irreducible k-points): 6 s on 4 vCPUs (AMD EPYC).", "Together these used 18 vCPU-minutes."]}}